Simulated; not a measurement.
{"formula": "NaP7", "space_group": "I4_1/acd", "property": "electric field gradients and quadrupole couplings", "method": {"name": "r²SCAN", "program": "dft", "known_error": "In our tests on 74 crystals, 83 quadrupole couplings of various elements lay typically 10% from the measured ones, and within 25% four times in five, though small ones can be far off."}, "notes": ["The gradients are for atoms at rest. Vzz is the tensor's principal value of largest size. A coupling is the size of eQVzz/h, for the isotope's tabulated quadrupole moment Q (Stone, IAEA, INDC(NDS)-0833, 2021). A site's number counts its element's sites in the structure's order.", "The remaining notes are on the crystal's structure and ground state.", "The gap in r²SCAN is typically 20 to 30% too narrow, by our tests."], "caution": "Some of these results are doubtful; see the notes after them.", "structure": {"origin_choice": 2, "cell": {"a": 14.336, "c": 14.903}, "sites": [["Na", "16f", 0.1154, 0.3654, 0.125], ["P", "16e", 0.4757, 0, 0.25], ["P", "32g", 0.0698, 0.0594, 0.3512], ["P", "32g", 0.0871, 0.0746, 0.0772], ["P", "32g", 0.1823, 0.0428, 0.9647]], "relaxed_in": "r²SCAN", "starting_structure": "a calculated one from the Materials Project"}, "values": {"sites": {"Na": {"Vzz_1e21_V_per_m2": -1.05, "asymmetry": 0.03, "Vzz_axis": "towards a neighbouring P", "isotope": "23Na", "quadrupole_coupling_size_MHz": 2.64, "highest_NQR_line_MHz": 1.32}, "P1": {"Vzz_1e21_V_per_m2": -11.9, "asymmetry": 0.85}, "P2": {"Vzz_1e21_V_per_m2": -10.1, "asymmetry": 0.3}, "P3": {"Vzz_1e21_V_per_m2": -9.87, "asymmetry": 0.24}, "P4": {"Vzz_1e21_V_per_m2": -9.43, "asymmetry": 0.26}}}, "ground_state": {"method": "r²SCAN", "program": "dft", "energy_above_hull_meV_per_atom": 0, "magnetic_order": "none"}, "notes_on_the_results": {"notes": ["Among the atoms of Na, Vzz lies along 4 different directions.", "Where the asymmetry is near 1, Vzz's sign and axis say little."]}, "run_times": {"this_property": ["r²SCAN single point with electric field gradients (64 atoms, 3×3×3 k-mesh): 21 s on 16 vCPUs (AMD EPYC)."]}}